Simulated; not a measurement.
{"formula": "LiSiF5", "space_group": "C2/c", "property": "spin–orbit splittings at the band edges", "method": {"name": "r²SCAN with spin–orbit coupling", "program": "dft", "known_error": "In our tests on 11 semiconductors with no atom heavier than tellurium, r²SCAN's split-off energies were typically 5% under the measured ones (in Carrier and Wei, arXiv:cond-mat/0403409), while its gaps are usually too narrow, and its spin splittings have had only one test against measurement (Sakano et al., arXiv:1205.3005)."}, "notes": ["The bands, and so the gap, were made self-consistent with spin–orbit coupling, with no atom moved.", "The crystal has an inversion, which with time reversal keeps every level twofold, so no band's spins are split.", "The remaining notes are on the crystal's structure and ground state.", "The gap of a halide in r²SCAN is typically 25 to 35% too narrow, by our tests."], "values": {"r²SCAN_gap_without_the_coupling_eV": 8.61, "r²SCAN_gap_with_the_coupling_eV": 8.61, "valence_top_at": "Γ", "conduction_bottom_at": "Γ", "valence_spin_splitting_meV": 0, "valence_spin_splitting_coefficient_α_eV_Å": 0, "conduction_spin_splitting_meV": 0, "conduction_spin_splitting_coefficient_α_eV_Å": 0}, "structure": {"cell": {"a": 6.568, "b": 8.472, "c": 6.81, "beta": 112.83}, "sites": [["Li", "4e", 0, 0.326, 0.25], ["Si", "4a", 0, 0, 0], ["F", "4e", 0, 0.9361, 0.25], ["F", "8f", 0.0887, 0.1769, 0.098], ["F", "8f", 0.2404, 0.4397, 0.427]], "relaxed_in": "r²SCAN", "starting_structure": "a calculated one from the Alexandria database"}, "ground_state": {"method": "r²SCAN", "program": "dft", "energy_above_hull_meV_per_atom": 39, "magnetic_order": "none"}, "notes_on_the_results": {"notes": ["Without the coupling, neither edge is a threefold level that lies clear of the other bands, so no split-off energy is given."]}, "run_times": {"this_property": ["r²SCAN+SOC single point with band energies (14 atoms, 63 k-points, with a search for the band edges over many further k-points): 18 s on 16 vCPUs (Intel Xeon)."]}}